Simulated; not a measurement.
{"formula": "CaPtBi", "space_group": "Pnma", "property": "optical response and colour of a metal", "method": {"name": "r²SCAN", "program": "dft", "known_error": "In our tests on 21 metals, its reflectance near 633 nm missed the measured one by 4 percentage points in the median, but by 19 to 28 in copper, TiN and AuAl₂, and in an earlier test by 38 in VN."}, "notes": ["The spectrum is that of independent particles, without local fields or spin–orbit coupling. The free electrons' damping isn't calculated, but taken as 0.1 eV. The transitions between bands are smeared by 0.1 eV, and their lifetimes, which would smooth peaks and dips, are left out.", "A reflectance is a flat surface's at normal incidence, and the colour is that of its mirror reflection in daylight. They and ε are means over polarisations. The film is free-standing and has that mean ε, and the sunlight is AM1.5G. The sphere is far smaller than the wavelength, and a value for a range is a mean over photon energy. The dip is the lowest clear local minimum from 390 to 750 nm, and its place is only rough.", "The lowest plasmon is taken as the first energy at which ε₁ rises through zero with an ε₂ under 2, or under 5 if that zero is sharp. The strongest peak of energy loss can lie far higher. Over 8 eV ε₁ often grazes zero, so the plasmon can be many eV wide, and another zero could have counted. Its energy hasn't been tested against measurement."], "structure": {"cell": {"a": 7.46, "b": 4.725, "c": 8.162}, "sites": [["Ca", "4c", 0.0093, 0.25, 0.1974], ["Pt", "4c", 0.2958, 0.25, 0.9154], ["Bi", "4c", 0.1848, 0.25, 0.5904]], "relaxed_in": "r²SCAN", "starting_structure": "a calculated one from the Open Quantum Materials Database"}, "values": {"unscreened_plasma_energy_of_free_electrons_eV": 3.39, "least_unscreened_plasma_energy_over_polarisations_eV": 2.81, "polarisation_of_plasmon_and_onset": "along b", "lowest_plasmon_eV": 12.02, "interband_onset_eV": null, "reflectance_percent": {"450 nm": 44, "550 nm": 47, "633 nm": 48, "650 nm": 48}, "permittivity_at_633_nm": {"ε1": 6.1, "ε2": 16}, "dip_in_reflectance": {"wavelength_nm": 480, "reflectance_percent": 44}, "interband_ε2": {"0.5 eV": 19, "0.75 eV": 14, "1 eV": 19, "1.25 eV": 16, "1.5 eV": 19, "2 eV": 16, "3 eV": 14, "5 eV": 6.4}, "colour_CIELAB": {"L*": 74, "a*": 0, "b*": 2, "C*": 2}, "sunlight_absorbed_by_an_opaque_piece_percent": 51, "daylight_through_a_10_nm_film_percent": 28, "width_of_hyperbolic_range_eV": 0.0, "absorption_of_a_small_sphere_in_water_um2_per_um3": {"400 to 700 nm": 15, "700 to 1350 nm": 5.7}, "mean_interband_ε2_from_800_to_2500_nm": 17}, "ground_state": {"method": "r²SCAN", "program": "dft", "energy_above_hull_meV_per_atom": 0, "magnetic_order": "none"}, "notes_on_the_results": {"notes": ["The free electrons' plasma energy is 3.39 eV (3.2 along a, 4.1 along b and 2.8 along c). The plasmon is given for light polarised along b, where the crystal conducts best. That polarisation's ε₁ first rises through zero at 0.82 eV, but with an ε₂ of 15 that is too damped to count as a plasmon. The lowest zero that is sharp, or has little loss, is the plasmon at 12.02 eV.", "Up to 8 eV, the mean ε₂ of the transitions between bands has local peaks of 20 at 1.6 eV and 7.8 at 5.8 eV. For light polarised along b, the ε₂ of the transitions between bands is already over 1 at 0.3 eV, the lowest energy that is looked at, so no onset is given. A clear window, in which it stays under 1 just above the plasmon, is looked for only where the plasmon lies under 5 eV.", "At 633 nm, depending on the polarisation, it reflects 48% along a, 48% along b and 46% along c, a contrast of 2 points.", "The absorption of a small sphere of it in water has no strong, clear peak between 0.5 and 5 eV, but rises to 59 μm² per μm³ by 5 eV. The sphere's plasmon needs ε₁ near −3.5 and a small ε₂.", "From 2.61 eV to 5.20 eV, ε₁ is negative for one polarisation and positive for another, and that is the widest of several such stretches. But to count as hyperbolic it has to be larger in size than ε₂ in both, and no such range is 0.05 eV wide. Within that stretch it comes nearest at 4.24 eV, where ε is 1.9 + 6.5i along a, −0.97 + 9.8i along b and −2.3 + 7.3i along c."]}, "run_times": {"this_property": ["r²SCAN single point with independent-particle optics (12 atoms, 224 k-points, 112-point k-mesh for the optics, 209 bands, k·p interpolation between the k-points): 2.0 min on 4 vCPUs (AMD EPYC)."]}}